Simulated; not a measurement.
{"formula": "HfMnGa", "space_group": "P6_3/mmc", "property": "plasma frequency and Fermi velocity", "method": {"name": "r²SCAN", "program": "The DFT code and BoltzTraP2 26.3.1", "known_error": "In our tests on 28 metals, its plasma frequencies missed the measured ones by 13% in the median and were mostly too high, most of all in the magnets Fe and FeSn, at 1.7 and 2.6 times the measured."}, "notes": ["BoltzTraP2 interpolated the bands from 450 irreducible k-points. The sums over the Fermi surface are at 300 K, without spin–orbit coupling, averaged over magnetic domains. The plasma frequency is Drude's, unscreened. All electrons are taken to have one mean free path λ, which isn't calculated. Correlations that make electrons heavier are left out.", "These are the figures of the magnetic order that is given, and can change much with that order.", "The remaining notes are on the crystal's structure and ground state.", "r²SCAN can give a metal moments that are too large, or that the real one lacks, and can choose the wrong order.", "r²SCAN's large moments on Mn made several metals' volumes over 5% too large in our tests."], "caution": "The crystal's structure or ground state is in some doubt; see the notes after the results.", "values": {"plasma_frequency_eV": 2.24, "rms_fermi_velocity_1e5_m_per_s": 2.77, "resistivity_times_mean_free_path_1e-16_ohm_m2": 30.3, "lowest_plasma_frequency_eV": 1.61, "highest_plasma_frequency_eV": 3.15, "resistivity_times_mean_free_path_along_best_axis_1e-16_ohm_m2": 16.4, "resistivity_times_mean_free_path_along_worst_axis_1e-16_ohm_m2": 52.5}, "structure": {"cell": {"a": 4.43, "c": 5.944}, "sites": [["Hf", "2a", 0, 0, 0], ["Mn", "2c", "1/3", "2/3", 0.25], ["Ga", "2d", "1/3", "2/3", 0.75]], "relaxed_in": "r²SCAN", "starting_structure": "a calculated one from the Alexandria database"}, "ground_state": {"method": "r²SCAN", "program": "dft", "energy_above_hull_meV_per_atom": 8, "magnetic_order": "antiferromagnetic"}, "notes_on_the_results": {"notes": ["The plasma frequency is 1.61 eV in the ab plane and 3.15 along c, with a root mean square of 2.24. On their own k-mesh, these sums have 0.42 states per eV and atom at the Fermi level.", "The resistivity times λ is 52.5 × 10⁻¹⁶ Ω m² in the ab plane and 16.4 along c, with a harmonic mean of 30.3.", "The remaining notes are on the crystal's structure and ground state.", "In its magnetic order, a distortion strains the crystal by up to 0.4% and shifts atoms by up to 0.02 Å, which is averaged out in the structure that is given."]}, "run_times": {"this_property": ["r²SCAN single point with band energies, 5 runs (12 atoms, 450 k-points, spin-polarised): from 21 s (bands at 75 k-points) to 2.6 min (bands at 320 k-points) on 16 vCPUs, summing to 6.9 min.", "BoltzTraP2, band interpolation and Boltzmann transport, 3 runs (12 atoms, 12 bands): from 5 s (180 irreducible k-points) to 6 s (450 irreducible k-points) on 4 vCPUs (Intel Xeon), summing to 17 s.", "Together these used 1.9 vCPU-hours."]}}